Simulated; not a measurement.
{"formula": "CaCO3", "space_group": "Pnma", "property": "electric field gradients and quadrupole couplings", "method": {"name": "r²SCAN", "program": "dft", "known_error": "In our tests on 74 crystals, 83 quadrupole couplings of various elements lay typically 10% from the measured ones, and within 25% four times in five, though small ones can be far off."}, "notes": ["The gradients are for atoms at rest. Vzz is the tensor's principal value of largest size. A coupling is the size of eQVzz/h, for the isotope's tabulated quadrupole moment Q (Stone, IAEA, INDC(NDS)-0833, 2021). A site's number counts its element's sites in the structure's order.", "The remaining notes are on the crystal's structure and ground state.", "A crystal with this formula and space group has been made, but this one began from another, predicted structure, and needn't have the same arrangement of atoms.", "The gap in r²SCAN is typically 20 to 30% too narrow, by our tests."], "caution": "Some of these results are doubtful; see the notes after them.", "structure": {"cell": {"a": 6.592, "b": 8.487, "c": 4.436}, "sites": [["Ca", "4a", 0, 0, 0], ["C", "4c", 0.1324, 0.25, 0.4756], ["O", "4c", 0.0357, 0.25, 0.2258], ["O", "8d", 0.181, 0.1178, 0.5993]], "relaxed_in": "r²SCAN", "starting_structure": "a calculated one from the Materials Project"}, "values": {"sites": {"Ca": {"Vzz_1e21_V_per_m2": 2.81, "asymmetry": 0.67, "isotope": "43Ca", "quadrupole_coupling_size_MHz": 2.77, "highest_NQR_line_MHz": 0.565}, "C": {"Vzz_1e21_V_per_m2": 3.24, "asymmetry": 0.08}, "O1": {"Vzz_1e21_V_per_m2": 11.5, "asymmetry": 0.95, "Vzz_axis": "towards a neighbouring C", "isotope": "17O", "quadrupole_coupling_size_MHz": 7.11, "highest_NQR_line_MHz": 1.9}, "O2": {"Vzz_1e21_V_per_m2": 12.5, "asymmetry": 0.95, "Vzz_axis": "towards a neighbouring C", "isotope": "17O", "quadrupole_coupling_size_MHz": 7.71, "highest_NQR_line_MHz": 2.06}}}, "measured": ["Measured: quadrupole coupling 0.25 MHz (for Ca, give or take 0.05, for ⁴³Ca, by solid-state nuclear magnetic resonance, on powdered pearl and coral)."], "ground_state": {"method": "r²SCAN", "program": "dft", "energy_above_hull_meV_per_atom": 13, "magnetic_order": "none"}, "notes_on_the_results": {"notes": ["By Löwdin's projections, O1's p orbital along the axis of Vzz holds 1.44 electrons, and the two across it 1.72 each on average; O2's p orbital along the axis of Vzz holds 1.43 electrons, and the two across it 1.74 each on average. These counts move charge from anions to cations, so they compare only between sites with like neighbours, and to about 0.03 electron. In our tests such counts followed large changes of a gradient, but not always those of about 10%.", "Where the asymmetry is near 1, Vzz's sign and axis say little.", "The remaining notes are on the crystal's structure and ground state.", "The crystal lies 13 meV per atom above another structure of this formula, a measured one (COD 9000965) in space group R-3c."]}, "run_times": {"this_property": ["r²SCAN single point with electric field gradients (20 atoms, 144 k-points): 7 s on 4 vCPUs (AMD EPYC).", "r²SCAN single point (20 atoms, 144 k-points): 15 s on 4 vCPUs (AMD EPYC).", "Together these used 88 vCPU-seconds."]}}